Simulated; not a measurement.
{"material": "amorphous SiO₂/largely crystalline HfO₂ with an oxide layer of 50% Mo and 50% Pr", "family": "dipole layers between amorphous silica and largely crystalline hafnia", "design": {"dopant": "Pr", "codopant": "Mo", "share": 50}, "added_cations_1e14_per_cm2": {"Mo": 3.63, "Pr": 3.63}, "method": "Learned potentials made this structure. NEP89 quenched the two films, and PET-MAD relaxed them, and then, with every mass set to 25 u, melted the middle of the stack at 5000 K, held it at 3200 K for 4.5 ps, cooled it to 1400 K in 9 ps and then to 100 K, and relaxed it. r²SCAN in our DFT code at 500 eV (PAW, Γ point, dipole correction) then relaxed it for up to 12 steps, towards 0.12 eV/Å. Atoms tagged 0 stayed where the potentials put them, and those tagged 2 moved as one body. The undoped stacks' and crystalline oxides' values were calculated beforehand in our DFT code, with the same PAW files. A threshold shift is the vacuum step of a blank, which is the same stack with a layer of HfO₂, less this stack's. The learned potential is poor for open 4f shells, so it melted La in place of Pr, and only the DFT relaxation tells the two apart. There Pr is trivalent, with its 4f electrons held in the core, so their levels are left out of the gap.", "check_against_measurements": "This method missed its check: for six elements, differences between mean shifts were 0.32 V off, where 0.25 was allowed and predicting no change gives 0.44. That supports a large change's direction, and not its size. The other quantities are unchecked. No measured shift was compared for Mo. No measured shift was compared for Pr.", "limits": "There is no silicon channel, gate metal or fixed charge, and the layer was put at the interface by hand. The potentials have no explicit long-range electrostatics. PET-MAD's energies favour large dipoles more than r²SCAN's do, so it probably exaggerates differences between layers. The slab's free faces can set its gap. The melt's height is fixed by an assumed volume for each oxide, which the added thickness mostly repeats.", "note": "This is one small glass. Its step scatters from glass to glass by 0.6 to 1.2 V, depending on the layer, so only the mean of many is a prediction. A state's shares are as our DFT code divides it among the atoms, and another division would give other shares.", "caution": "Some of these results are doubtful; see the notes after them.", "zero_of_the_shifts": "The blank only adds HfO₂ to HfO₂, which should shift nothing, yet its vacuum step lies 0.26 ± 0.05 V from that of the stack with no layer, for an unknown cause. So the zero of these shifts is unsure by about that much, and those from the blank were mostly more negative than the measured ones.", "threshold_shift_of_all_cells_V": {"mean": -0.447, "standard_error": 0.077, "cells": 127, "mean_from_the_stack_with_no_layer": -0.185}, "r2SCAN": {"vacuum_step_hafnia_less_silica_eV": -1.377, "slab_gap_eV": 2.942, "highest_filled_state_shares": {"Si": 0.0, "O": 0.95, "Hf": 0.05, "Mo": 0.0, "Pr": 0.01}, "lowest_empty_state_shares": {"Si": 0.0, "O": 0.39, "Hf": 0.03, "Mo": 0.56, "Pr": 0.02}, "threshold_shift_V": -0.223, "largest_force_left_eV_per_angstrom": 0.049, "dopants": {"Mo": {"effective_coordination_number": 3.83, "oxygen_bond_angstrom": 1.772, "share_of_its_oxygens_on_Si": 0.0, "share_of_its_oxygens_on_Hf": 0.38}, "Pr": {"effective_coordination_number": 6.18, "oxygen_bond_angstrom": 2.45, "share_of_its_oxygens_on_Si": 0.14, "share_of_its_oxygens_on_Hf": 0.59}}, "Si_O_Si_bridges": 46, "oxygens_on_one_Si": 4, "O_O_bonds": 0}, "structure_from_the_learned_potentials": {"cell_angstrom": [10.5, 10.5, 30.0], "elements": "Si Si Si Si O Si O O O O O O O O Si O Si O O O O Si Si O Si O Si Si O Si O Si O O Si O O Si Si O Si O O O Si O Si O O O O O O O O Si O O O Si O O O O O O Si O O O Si O O O O Hf Hf Hf O O Hf O Hf O Hf O O Hf O O Hf Hf O O Hf Hf O O Hf Hf O O O O Hf O O Hf O Hf O O Hf O O O O O O O Hf O O O O Hf Hf O O O O O Hf Hf O O O O O O O O Hf Hf O O O O O Mo O O Pr O Pr Mo O Pr O O Mo O O O O Mo O Pr O O", "tags": "10110101010010101001100110010000001010010001110011011111001011010101111012222222211112211112212111111122111221212121221211121121221112221212222211111111111111111111111111", "positions_angstrom": [[5.438, 1.116, 10.81], [0.029, 0.477, 6.164], [3.063, 10.191, 11.642], [1.294, 1.062, 9.756], [0.359, 4.674, 5.525], [9.541, 2.553, 10.787], [9.82, 3.483, 7.547], [9.308, 1.159, 11.549], [0.684, 6.24, 7.735], [6.875, 0.852, 11.477], [0.181, 1.954, 5.513], [3.672, 9.9, 7.816], [9.836, 7.628, 9.943], [10.15, 7.222, 5.536], [4.656, 3.937, 9.453], [7.643, 7.976, 5.614], [10.264, 6.249, 9.136], [6.54, 6.491, 7.412], [8.519, 3.264, 5.244], [5.382, 0.139, 9.517], [2.574, 9.213, 12.817], [5.299, 6.483, 8.424], [2.772, 0.63, 7.215], [2.036, 0.385, 15.468], [8.223, 0.037, 11.126], [7.267, 3.893, 7.466], [9.726, 9.904, 8.685], [3.267, 5.142, 11.769], [4.418, 3.445, 7.915], [9.18, 8.419, 6.04], [9.658, 9.838, 5.365], [4.358, 3.107, 6.345], [4.987, 6.878, 5.333], [2.139, 1.494, 8.443], [0.537, 4.716, 11.852], [1.559, 10.446, 6.373], [1.47, 7.502, 14.499], [0.732, 6.16, 6.105], [6.57, 6.749, 5.824], [5.185, 7.973, 9.064], [3.713, 6.039, 5.996], [9.44, 8.628, 7.66], [3.912, 6.239, 7.6], [5.252, 2.684, 10.35], [4.409, 9.389, 9.157], [2.63, 6.65, 12.086], [8.556, 4.02, 8.421], [9.779, 0.637, 7.609], [4.739, 5.057, 12.43], [8.416, 6.582, 12.021], [2.232, 6.563, 5.603], [0.354, 2.356, 9.901], [5.676, 5.248, 9.437], [8.464, 9.123, 11.829], [8.372, 3.154, 9.804], [9.37, 7.792, 11.535], [7.074, 5.351, 5.173], [8.817, 5.601, 8.744], [9.774, 3.661, 11.934], [9.993, 3.36, 5.936], [0.462, 5.378, 10.344], [2.029, 0.847, 11.168], [3.708, 4.437, 5.648], [0.586, 10.097, 9.521], [3.584, 1.677, 6.256], [2.017, 4.125, 12.126], [7.146, 3.866, 5.842], [3.403, 4.649, 10.183], [3.342, 9.227, 10.357], [8.396, 10.221, 9.546], [1.757, 7.786, 12.902], [5.812, 2.971, 5.611], [5.682, 3.341, 19.932], [0.742, 6.673, 24.774], [7.745, 6.673, 24.767], [4.244, 0.054, 23.296], [5.994, 2.719, 24.397], [7.744, 0.056, 23.298], [5.994, 4.189, 23.004], [9.496, 6.718, 22.811], [9.493, 2.718, 24.403], [6.008, 5.818, 19.168], [4.284, 9.638, 19.414], [2.974, 3.216, 19.683], [0.681, 9.434, 19.372], [5.995, 6.717, 22.811], [9.495, 4.19, 23.013], [4.271, 4.654, 19.28], [7.831, 1.994, 15.398], [9.028, 7.322, 15.68], [7.733, 9.443, 19.339], [7.745, 5.304, 23.294], [7.74, 3.866, 24.824], [4.22, 8.218, 20.952], [0.744, 5.306, 23.299], [7.522, 4.475, 19.462], [8.03, 2.716, 20.332], [7.744, 8.052, 20.876], [10.455, 6.123, 14.984], [2.322, 1.683, 20.685], [4.269, 4.463, 17.253], [0.544, 2.717, 20.377], [2.491, 1.47, 22.814], [2.493, 9.442, 23.013], [9.552, 1.497, 20.712], [7.777, 0.242, 21.128], [1.413, 1.988, 17.461], [0.742, 0.056, 23.3], [5.996, 1.466, 22.814], [5.948, 7.104, 20.729], [2.49, 6.721, 22.816], [8.961, 9.964, 14.679], [4.244, 5.305, 23.295], [6.524, 8.424, 14.794], [4.246, 6.671, 24.769], [0.752, 0.243, 21.141], [9.493, 9.441, 23.008], [4.245, 3.864, 24.822], [4.263, 0.611, 21.075], [5.995, 9.439, 23.007], [6.164, 1.594, 20.683], [6.054, 0.401, 19.152], [7.692, 5.537, 21.198], [0.743, 1.424, 24.774], [9.311, 5.37, 19.152], [9.534, 6.816, 20.647], [2.494, 2.718, 24.4], [5.954, 8.436, 19.106], [7.742, 9.115, 24.824], [0.741, 9.116, 24.825], [0.812, 9.441, 17.343], [0.781, 5.594, 21.118], [2.432, 6.962, 20.704], [2.493, 7.969, 24.401], [4.245, 9.113, 24.823], [0.744, 3.866, 24.827], [9.523, 0.385, 19.032], [7.744, 1.424, 24.773], [4.206, 5.619, 21.139], [4.243, 1.422, 24.768], [2.494, 4.191, 23.01], [9.493, 1.47, 22.817], [5.994, 7.967, 24.397], [9.493, 7.968, 24.397], [2.515, 0.434, 19.139], [7.877, 9.573, 17.197], [0.702, 8.066, 20.911], [7.149, 4.015, 17.454], [4.395, 0.582, 11.935], [2.826, 0.844, 16.957], [0.286, 8.076, 12.269], [4.117, 1.878, 16.606], [2.485, 7.732, 16.775], [3.832, 9.725, 17.361], [7.011, 5.003, 12.683], [8.101, 3.58, 15.999], [2.491, 8.399, 19.165], [10.107, 0.727, 16.509], [8.759, 4.756, 14.746], [0.247, 5.614, 13.128], [7.994, 8.804, 15.56], [2.635, 5.885, 18.956], [3.209, 3.972, 14.707], [0.979, 5.73, 16.572], [9.476, 8.273, 19.134], [4.473, 4.771, 15.496], [9.618, 3.242, 16.871], [0.9, 4.245, 18.514], [4.154, 6.5, 15.411], [6.182, 4.34, 14.876]]}, "structure_after_r2SCAN": {"cell_angstrom": [10.5, 10.5, 30.0], "elements": "Si Si Si Si O Si O O O O O O O O Si O Si O O O O Si Si O Si O Si Si O Si O Si O O Si O O Si Si O Si O O O Si O Si O O O O O O O O Si O O O Si O O O O O O Si O O O Si O O O O Hf Hf Hf O O Hf O Hf O Hf O O Hf O O Hf Hf O O Hf Hf O O Hf Hf O O O O Hf O O Hf O Hf O O Hf O O O O O O O Hf O O O O Hf Hf O O O O O Hf Hf O O O O O O O O Hf Hf O O O O O Mo O O Pr O Pr Mo O Pr O O Mo O O O O Mo O Pr O O", "tags": "10110101010010101001100110010000001010010001110011011111001011010101111012222222211112211112212111111122111221212121221211121121221112221212222211111111111111111111111111", "positions_angstrom": [[5.459, 1.134, 10.787], [0.029, 0.477, 6.164], [3.083, 10.243, 11.625], [1.289, 1.079, 9.755], [0.359, 4.674, 5.525], [9.562, 2.585, 10.793], [9.82, 3.483, 7.547], [9.323, 1.195, 11.555], [0.684, 6.24, 7.735], [6.896, 0.889, 11.462], [0.181, 1.954, 5.513], [3.672, 9.9, 7.816], [9.837, 7.661, 9.904], [10.15, 7.222, 5.536], [4.658, 3.95, 9.443], [7.643, 7.976, 5.614], [10.262, 6.264, 9.129], [6.54, 6.491, 7.412], [8.519, 3.264, 5.244], [5.408, 0.145, 9.504], [2.603, 9.262, 12.792], [5.299, 6.483, 8.424], [2.772, 0.63, 7.215], [1.938, 0.666, 15.245], [8.244, 0.067, 11.13], [7.267, 3.893, 7.466], [9.726, 9.904, 8.685], [3.282, 5.181, 11.73], [4.418, 3.445, 7.915], [9.18, 8.419, 6.04], [9.658, 9.838, 5.365], [4.358, 3.107, 6.345], [4.987, 6.878, 5.333], [2.139, 1.494, 8.443], [0.558, 4.76, 11.851], [1.559, 10.446, 6.373], [1.472, 7.624, 14.44], [0.732, 6.16, 6.105], [6.57, 6.749, 5.824], [5.183, 7.974, 9.066], [3.713, 6.039, 5.996], [9.44, 8.628, 7.66], [3.912, 6.239, 7.6], [5.261, 2.702, 10.337], [4.424, 9.4, 9.152], [2.655, 6.695, 12.052], [8.556, 4.02, 8.421], [9.779, 0.637, 7.609], [4.767, 5.108, 12.348], [8.452, 6.603, 11.97], [2.232, 6.563, 5.603], [0.359, 2.382, 9.892], [5.691, 5.246, 9.425], [8.488, 9.154, 11.832], [8.377, 3.172, 9.816], [9.385, 7.82, 11.498], [7.074, 5.351, 5.173], [8.817, 5.601, 8.744], [9.793, 3.7, 11.934], [9.993, 3.36, 5.936], [0.464, 5.411, 10.34], [2.036, 0.89, 11.16], [3.708, 4.437, 5.648], [0.58, 10.115, 9.528], [3.584, 1.677, 6.256], [2.038, 4.156, 12.082], [7.146, 3.866, 5.842], [3.4, 4.68, 10.141], [3.351, 9.274, 10.345], [8.406, 10.242, 9.552], [1.783, 7.844, 12.846], [5.812, 2.971, 5.611], [5.692, 3.619, 19.806], [0.762, 6.951, 24.571], [7.765, 6.951, 24.564], [4.265, 0.332, 23.093], [6.014, 2.996, 24.194], [7.764, 0.334, 23.095], [6.014, 4.467, 22.801], [9.516, 6.996, 22.608], [9.513, 2.996, 24.2], [6.02, 6.086, 18.976], [4.3, 9.908, 19.19], [2.969, 3.503, 19.529], [0.702, 9.697, 19.177], [6.016, 6.995, 22.608], [9.515, 4.467, 22.81], [4.294, 4.906, 19.109], [7.812, 2.177, 15.31], [8.808, 7.626, 15.204], [7.757, 9.705, 19.116], [7.765, 5.582, 23.091], [7.76, 4.144, 24.621], [4.246, 8.502, 20.742], [0.765, 5.584, 23.096], [7.539, 4.736, 19.289], [8.042, 2.959, 20.108], [7.766, 8.328, 20.664], [10.341, 6.384, 14.876], [2.338, 1.936, 20.48], [4.289, 4.579, 17.104], [0.552, 2.962, 20.183], [2.511, 1.747, 22.611], [2.513, 9.72, 22.81], [9.565, 1.755, 20.511], [7.797, 0.499, 20.92], [1.46, 2.283, 17.274], [0.762, 0.334, 23.097], [6.016, 1.744, 22.611], [5.968, 7.383, 20.521], [2.51, 6.998, 22.613], [9.092, 10.363, 14.482], [4.264, 5.583, 23.092], [6.472, 9.201, 14.499], [4.266, 6.949, 24.567], [0.765, 0.503, 20.944], [9.513, 9.718, 22.805], [4.265, 4.142, 24.619], [4.282, 0.874, 20.866], [6.015, 9.716, 22.804], [6.183, 1.847, 20.476], [6.072, 0.676, 18.933], [7.706, 5.816, 21.004], [0.764, 1.702, 24.572], [9.328, 5.611, 18.983], [9.549, 7.08, 20.438], [2.514, 2.996, 24.197], [5.98, 8.707, 18.888], [7.763, 9.393, 24.621], [0.761, 9.394, 24.622], [0.852, 9.695, 17.164], [0.818, 5.851, 20.899], [2.452, 7.221, 20.5], [2.513, 8.246, 24.198], [4.265, 9.391, 24.621], [0.764, 4.144, 24.624], [9.554, 0.651, 18.822], [7.764, 1.701, 24.57], [4.213, 5.9, 20.942], [4.263, 1.7, 24.566], [2.514, 4.469, 22.808], [9.514, 1.747, 22.614], [6.015, 8.245, 24.194], [9.513, 8.245, 24.194], [2.527, 0.7, 18.937], [7.975, 9.879, 16.964], [0.716, 8.326, 20.715], [7.098, 4.244, 17.32], [4.416, 0.621, 11.914], [2.799, 1.077, 16.708], [0.313, 8.114, 12.204], [4.105, 2.064, 16.288], [2.464, 7.913, 16.665], [3.803, 9.963, 17.148], [7.052, 4.984, 12.607], [8.087, 3.763, 15.914], [2.507, 8.66, 18.995], [10.117, 1.013, 16.365], [8.734, 4.924, 14.646], [0.305, 5.666, 13.122], [7.985, 9.25, 15.256], [2.673, 6.158, 18.713], [3.153, 4.316, 14.593], [0.782, 6.059, 16.518], [9.495, 8.529, 18.928], [4.485, 4.995, 15.379], [9.598, 3.44, 16.817], [0.92, 4.496, 18.367], [4.236, 6.739, 15.403], [6.185, 4.506, 14.754]]}, "notes_on_the_results": {"known_limit": "Where our DFT code holds a lanthanide's 4f shell in the core, it uses pslibrary's PAW files with an added f projector. That projector was set by agreement with VASP, so a repeat in VASP isn't wholly independent. "}, "run_times": ["melt and quench of 2 cells with the learned potential PET-MAD, 64 runs (170 atoms): 4,188 to 8,327 s each on 4 vCPUs (AMD EPYC).", "r²SCAN relaxation in our DFT code, 128 runs (170 atoms): 178 to 1,289 s each on 16 vCPUs (AMD EPYC, Intel Xeon).", "HSE06 single point in our DFT code, 4 runs (170 atoms): 519 to 1,327 s each on 16 vCPUs (AMD EPYC, Intel Xeon)."]}